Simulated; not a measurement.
{"formula": "ZrNbO4", "space_group": "C2/m", "property": "Bader charges", "method": {"name": "r²SCAN, with Bader's analysis of the density", "program": "our DFT code", "known_error": "In our tests on over 100 crystals, our DFT code's and VASP's mean charges of an element differed by 0.01 e in the median, and by about 0.3 e at most, in perchlorates, where our DFT code's match a calculation with all the electrons."}, "notes": ["Sites are numbered by element in the order of the structure's list, and are given only where an element's atoms differ by 0.05 e or more.", "A Bader charge is not an oxidation state: in a salt it's usually smaller, and in an alloy it also counts how the atoms share the space.", "Our own script averages the atoms' charges, and gives any maximum of the density on a bond between two like atoms of a non-metal or metalloid to those atoms."], "caution": "The crystal's structure or ground state is in some doubt; see the notes after the results.", "values": {"mean_charges_e": {"Zr": 2.63, "Nb": 2.47, "O": -1.28}, "charges_of_unlike_sites_e": {"O1": -1.26, "O2": -1.22, "O3": -1.37, "O4": -1.26}, "mean_basin_volumes_Å3": {"Zr": 11.0, "Nb": 10.4, "O": 15.2}}, "structure": {"cell": {"a": 13.451, "b": 3.884, "c": 6.87, "beta": 110.43}, "sites": [["Zr", "4i", 0.1924, 0, 0.2674], ["Nb", "4i", 0.0924, 0, 0.6643], ["O", "4i", 0.0561, 0, 0.334], ["O", "4i", 0.1416, 0, 0.9729], ["O", "4i", 0.2578, 0, 0.6501], ["O", "4i", 0.3732, 0, 0.3351]], "relaxed_in": "r²SCAN", "starting_structure": "a calculated one from the Open Quantum Materials Database"}, "ground_state": {"method": "r²SCAN", "program": "our DFT code", "energy_above_hull_meV_per_atom": 110, "magnetic_order": "none"}, "notes_on_the_results": {"notes": ["The basins leave out 2% of the cell, where the density is under 0.001 electrons per bohr³.", "The remaining notes are on the crystal's structure and ground state.", "Another structure of this formula, one from the Materials Project in space group C2/c, lies 30 meV per atom below the crystal.", "In r²SCAN, a gap as narrow as this crystal's is often half the real one, or less."]}, "run_times": {"this_property": ["Our DFT code, r²SCAN single point with Bader charges (12 atoms, 240 k-points): 16 s on 4 vCPUs (AMD EPYC)."]}}